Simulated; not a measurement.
{"reaction": "La(NEt2)3 → La(NEt2)2 + NEt2", "what": "Loss of NEt2 from tris(diethylamido)lanthanum as a radical, in the gas", "ligands": {"NEt2": "diethylamido"}, "about": "Each species is calculated as one uncharged molecule in vacuum, in its lowest form found, whatever its form in a real solid, liquid or vapour. Molecules are chosen to fill series, and some have never been made.", "series": ["Loss of NEt2 from M(NEt2)3 as a radical, in the gas", "Loss of X from LaX3 as a radical, in the gas", "Loss of NEt2 from La(NEt2)Z2 as a radical, in the gas"], "method": {"program": "The DFT code, in Gaussian basis sets, with all electrons and scalar relativity (X2C).", "structures": "Shapes, conformers and spins were searched with the learned potential OrbMol-v2. The lowest few of each spin were then relaxed in PBE0-D3(BJ), which also gave the harmonic vibrations. That used x2c-TZVPPall on C and H, and the energies' basis on other atoms.", "energies": "Single points on those structures, each with a search for lower electronic states, in x2c-TZVPPall (quadruple zeta from K on) with added diffuse functions, and with no counterpoise correction. Open shells are unrestricted, and so is a singlet where that lowers it. Each species has the spin that is lowest in ωB97M-V, which is the main method. ωB97M(2) is a double hybrid. Its second-order term can fail badly for a partly filled d shell, above all in the first row.", "CCSD(T)": "On restricted Hartree–Fock orbitals, in x2c-TZVPPall, plus MP2's change on going to x2c-QZVPPall with added diffuse functions. Hf to Hg instead have cc-pwCVTZ-PP and cc-pwCVQZ-PP, with core potentials. The valence is correlated, with any shells just under it, and the rest is frozen. It isn't extrapolated to a complete basis.", "thermal_terms": "An ideal gas at 1 bar, of rigid rotors with PBE0-D3(BJ)'s unscaled harmonic vibrations. The entropy of modes under about 100 cm⁻¹ is damped by Grimme's formula. Only one conformer counts, so entropies and free energies of floppy molecules are rough. All the methods share these terms, and the spin–orbit shift.", "charges_and_bond_orders": "Intrinsic charges and spin populations come from the DFT code's own form of intrinsic atomic orbitals, and bond orders are Wiberg–Mayer indices in similar orbitals.", "spin_orbit_coupling": "Its shift is that of self-consistent two-component PBE0, in a triple-zeta basis with spin–orbit core potentials on heavy atoms. A light degenerate radical has its first-order lowering instead, and a free F, Cl or Br atom has its hydride's shift plus that lowering (an atom's from the DFT code's built-in PBE atom)."}, "check_against_measurements": "This reaction counts as unchecked, as the check had too few cases like it. On 30 measured transition metals' bond enthalpies (nearly all to F, Cl or methyl, and none of them to Zr or Hf), ωB97M-V is off by a mean of 18 kJ/mol (4.8%), and passes the marks that were set beforehand.", "check_of_the_search": "Of 139 random reactions that were searched again, with 2.5 times the effort and other random starts, 0 of 263 species and 2 of 32 saddles came out over 4 kJ/mol lower. The largest fall in a barrier was 41 kJ/mol (13%). The reaction enthalpies moved by a mean of 0.1 kJ/mol (0.04%). That leaves out 1 whose repeat hadn't ended.", "products_less_reactants": {"enthalpy_at_298_K_kJ_per_mol": {"ωB97M-V": 345.4, "PBE0-D3(BJ)": 321.1, "r²SCAN-D4": 311.0, "ωB97M(2)": 334.4, "CCSD(T)": 339.4}, "agreement": "The 5 values agree on its sign. They span 34 kJ/mol, or 10% of ωB97M-V's.", "its_parts_kJ_per_mol": {"ωB97M-V electronic energy": 351.7, "spin–orbit shift": 0.1, "PBE0-D3(BJ) zero-point energy": -6.8, "heating to 298 K": 0.4}, "PBE0-D3(BJ)_entropy_at_298_K_J_per_mol_K": 200, "ωB97M-V_Gibbs_energy_at_1_bar_kJ_per_mol": {"298 K": 286, "500 K": 243, "700 K": 201}, "D3(BJ)_dispersion's_part_of_PBE0's_value_kJ_per_mol": 28.4}, "the_broken_bond_in_PBE0-D3(BJ)": {"ligand": "NEt2", "distances_Å": {"La–N": 2.306}, "bond_order": 0.9, "relaxed_force_constant_N_per_m": 162, "ligand's_intrinsic_charge_e": -0.35, "ligand's_Bader_charge_e": -0.68, "electronic_energy_to_part_the_unrelaxed_fragments_kJ_per_mol": 349, "their_relaxation_afterwards_kJ_per_mol": {"the rest": -19, "the ligand": -4}}, "ceilings_on_the_rate": {"method": "A rough ceiling, as no path was searched: the equilibrium constant, times the rate at which the two products would rejoin if every collision of hard spheres 5 Å across did so, and at most kT/h. A barrier to rejoining, a change of spin or the need to line up makes the real rate lower, perhaps by powers of ten. It's the forward rate alone, in the high-pressure limit, so a small molecule at a reactor's pressure can be far slower, and a surface far faster. The rates aren't checked against measurements, and an error of 10 kJ/mol changes one 8-fold at 300 °C. The methods share their entropies, whose error can be tenfold too, and isn't in the spread.", "200 °C": {"log10_of_the_rate_per_s": {"ωB97M-V": -17.8, "PBE0-D3(BJ)": -15.1, "r²SCAN-D4": -14.0, "ωB97M(2)": -16.6, "CCSD(T)": -17.1}, "spread_across_methods_in_powers_of_ten": 3.8, "in_ωB97M-V": {"set_by": "the products' parting", "ΔH_kJ_per_mol": 343, "log10_of_the_prefactor_of_exp(−ΔH/RT)_per_s": 20.1}}, "300 °C": {"log10_of_the_rate_per_s": {"ωB97M-V": -11.1, "PBE0-D3(BJ)": -8.9, "r²SCAN-D4": -8.0, "ωB97M(2)": -10.1, "CCSD(T)": -10.6}, "spread_across_methods_in_powers_of_ten": 3.1, "in_ωB97M-V": {"set_by": "the products' parting", "ΔH_kJ_per_mol": 342, "log10_of_the_prefactor_of_exp(−ΔH/RT)_per_s": 20.1}}, "400 °C": {"log10_of_the_rate_per_s": {"ωB97M-V": -6.4, "PBE0-D3(BJ)": -4.6, "r²SCAN-D4": -3.8, "ωB97M(2)": -5.6, "CCSD(T)": -6.0}, "spread_across_methods_in_powers_of_ten": 2.7, "in_ωB97M-V": {"set_by": "the products' parting", "ΔH_kJ_per_mol": 341, "log10_of_the_prefactor_of_exp(−ΔH/RT)_per_s": 20.0}}}, "species": [{"species": "La(NEt2)3", "name": "tris(diethylamido)lanthanum", "formula": "C12H30LaN3", "spin": "singlet", "starts_relaxed": {"by the learned potential": 52, "by DFT, until clearly higher": 2}, "in_PBE0-D3(BJ)": {"bonds_to_the_centre": [{"ligand": "NEt2", "count": 2, "distances_Å": {"La–N": 2.306}, "bond_order": 0.9, "relaxed_force_constant_N_per_m": 162, "ligand's_intrinsic_charge_e": -0.35}, {"ligand": "NEt2", "count": 1, "distances_Å": {"La–N": 2.286}, "bond_order": 0.94, "relaxed_force_constant_N_per_m": 171, "ligand's_intrinsic_charge_e": -0.35}], "angles_degrees": {"N–La–N": [108, 113, 116]}, "centre's_charge_e": {"intrinsic": 1.05, "Bader": 2.0}, "dipole_moment_D": 3.09, "highest_filled_level_eV": -5.12, "orbital_gap_eV": 4.16, "zero_point_energy_kJ_per_mol": 1078.9, "entropy_at_298_K_J_per_mol_K": 685, "strongest_harmonic_infrared_bands_[cm⁻¹,km/mol]": [[881, 133], [1197, 193], [1209, 204], [2919, 913], [2927, 223]], "atoms_Å": "La 0.000 0.000 0.000; C 0.509 -0.182 3.110; C -0.803 0.588 3.072; N -1.318 0.744 1.739; C -2.564 1.459 1.751; C -3.059 1.784 0.355; H 0.387 -1.204 2.726; H 1.303 0.323 2.545; H 0.874 -0.284 4.132; H -1.527 0.065 3.723; H -0.639 1.570 3.555; H -2.459 2.405 2.312; H -3.347 0.891 2.287; H -4.011 2.317 0.391; H -2.345 2.419 -0.177; H -3.209 0.881 -0.243; C 1.044 3.322 0.815; C 2.169 2.661 0.043; N 1.848 1.320 -0.364; C 2.893 0.773 -1.189; C 2.666 -0.690 -1.543; H 0.779 2.753 1.710; H 0.142 3.405 0.200; H 1.325 4.329 1.128; H 2.405 3.285 -0.837; H 3.085 2.677 0.661; H 3.872 0.851 -0.684; H 3.004 1.343 -2.129; H 1.742 -0.847 -2.113; H 2.645 -1.319 -0.643; H 3.479 -1.071 -2.163; C -2.450 -1.995 -0.929; C -2.242 -1.106 -2.145; N -1.074 -0.281 -1.999; C -0.698 0.403 -3.211; C -1.653 1.509 -3.649; H -1.596 -2.667 -0.787; H -3.336 -2.621 -1.040; H -2.595 -1.410 -0.012; H -3.163 -0.517 -2.299; H -2.154 -1.749 -3.039; H -0.588 -0.315 -4.044; H 0.295 0.851 -3.066; H -1.291 2.002 -4.555; H -1.750 2.262 -2.864; H -2.650 1.117 -3.862"}}, {"species": "La(NEt2)2", "name": "bis(diethylamido)lanthanum", "formula": "C8H20LaN2", "spin": "doublet", "⟨S²⟩_in_ωB97M-V": 0.751, "starts_relaxed": {"by the learned potential": 52, "by DFT, until clearly higher": 2}, "in_PBE0-D3(BJ)": {"bonds_to_the_centre": [{"ligand": "NEt2", "count": 2, "distances_Å": {"La–N": 2.221}, "bond_order": 1.06, "relaxed_force_constant_N_per_m": 210, "ligand's_intrinsic_charge_e": -0.28}], "angles_degrees": {"N–La–N": [107]}, "centre's_charge_e": {"intrinsic": 0.55, "Bader": 1.29}, "centre's_intrinsic_spin_population": 1.0, "dipole_moment_D": 0.13, "highest_filled_level_eV": -3.24, "orbital_gap_eV": 2.0, "zero_point_energy_kJ_per_mol": 719.5, "entropy_at_298_K_J_per_mol_K": 548, "strongest_harmonic_infrared_bands_[cm⁻¹,km/mol]": [[1237, 136], [1379, 76], [2859, 131], [2950, 440], [3122, 156]], "atoms_Å": "La 0.000 0.000 0.000; C 3.543 0.189 0.866; C 2.694 0.837 1.942; N 1.305 0.881 1.567; C 0.477 1.690 2.423; C 0.342 1.200 3.860; H 4.590 0.144 1.170; H 3.208 -0.830 0.659; H 3.485 0.757 -0.067; H 3.066 1.857 2.131; H 2.841 0.288 2.886; H 0.816 2.739 2.428; H -0.548 1.732 1.995; H 1.304 1.225 4.374; H -0.025 0.171 3.882; H -0.353 1.828 4.422; C 1.152 -2.919 1.867; C 1.291 -3.150 0.375; N 0.731 -2.062 -0.383; C 0.609 -2.315 -1.796; C 1.922 -2.506 -2.545; H 1.597 -3.740 2.432; H 1.649 -1.994 2.171; H 0.099 -2.842 2.151; H 0.788 -4.094 0.107; H 2.355 -3.303 0.139; H 0.085 -1.457 -2.270; H -0.048 -3.180 -1.989; H 2.578 -1.646 -2.395; H 1.746 -2.625 -3.616; H 2.447 -3.395 -2.193"}}, {"species": "NEt2", "name": "diethylaminyl radical", "formula": "C4H10N", "smiles": "CC[N]CC", "spin": "doublet", "⟨S²⟩_in_ωB97M-V": 0.754}], "run_times": ["search over shapes, conformers and spins, with the learned potential OrbMol-v2, 3 runs (15 to 46 atoms): 29 to 733 s each on 4 vCPUs (AMD EPYC).", "PBE0-D3(BJ) relaxations and vibrations, in the DFT code, 2 runs (31 to 46 atoms): 1,243 to 1,358 s each on 16 vCPUs (AMD EPYC).", "single points in four functionals, with PBE0's charges and bond orders, in the DFT code, 2 runs (31 to 46 atoms): 562 to 1,041 s each on 16 vCPUs (AMD EPYC).", "PBE0-D3(BJ) relaxations and vibrations, in the DFT code (15 atoms): 48 s on 4 vCPUs (AMD EPYC).", "single points in four functionals, with PBE0's charges and bond orders, in the DFT code (15 atoms): 64 s on 4 vCPUs (AMD EPYC).", "PBE0 single points without and with spin–orbit coupling, in the DFT code, 2 runs (31 to 46 atoms): 73 to 346 s each on 16 vCPUs (AMD EPYC).", "CCSD(T) in a triple-zeta basis, and MP2 in a quadruple-zeta one, in the DFT code, 2 runs (31 to 46 atoms): 468 to 600 s each on one H200.", "PBE0 single points without and with spin–orbit coupling, in the DFT code (15 atoms): 57 s on 4 vCPUs (AMD EPYC).", "CCSD(T) in a triple-zeta basis, and MP2 in a quadruple-zeta one, in the DFT code (15 atoms): 129 s on 16 vCPUs (AMD EPYC).", "PBE0-D3(BJ) single points of the two unrelaxed fragments, in the DFT code (31 atoms): 52 s on 16 vCPUs (AMD EPYC)."]}